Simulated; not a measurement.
{"fragment": "Al(N(CH3)2)Cl", "formula": "AlC2H6NCl", "face": "CoAl(110)", "about": "Part of a network of reactions for the thermal atomic layer deposition of CoAl on itself. The slab was cut from the crystal at rev-vdW-DF2's lattice (a = 2.839 Å), and is 6.2 Å thick, with its lowest 50% of atoms held and Al and Co outermost. It's the face that NiAl and RhAl have lowest in rev-vdW-DF2, and its surface energy is 5% above that of CoAl's own lowest, (210), at the middle of the film's range of chemical potentials. In rev-vdW-DF2's tests of this slab with Cl, CO and an adatom, a finer k-mesh than the energies' moved an energy of adsorption by up to 0.02 eV (0.8%), a wider cell (where the site was the same) by 0.006 eV (0.3%), and more held layers by 0.04 eV (1.9%), where the percentages are of those energies' mean size. The clean slab has no moment in rev-vdW-DF2, but r²SCAN+rVV10 has a magnetic state that is 41 meV an atom lower, which isn't used.", "method": "Plane-wave PAW DFT. rev-vdW-DF2 made the structures and vibrations, from starts that learned potentials proposed, and r²SCAN+rVV10, optB88-vdW and RPBE are single points on those structures. optB88-vdW is close kin to rev-vdW-DF2, so their agreement shows little, and RPBE has no dispersion, so it binds large fragments too weakly. A star marks what is adsorbed. Each fragment is alone in its cell on a clean face, where a film that grows is crowded and rough. Energies are electronic, with no zero-point energy unless they say so. The slab is Al32Co32, with its lowest 32 atoms held, in a cell of 0.91 nm² by 25 Å, with a dipole correction. Its k-mesh is 2×2 shifted for structures and 3×3 shifted for energies, which are extrapolated from a Gaussian smearing of 0.2 eV. Each energy had a search for lower electronic states. rev-vdW-DF2's also tested for a magnet, and the other methods have spin only where it found one. Free molecules and solids were relaxed in rev-vdW-DF2 too, in cells and meshes of their own, and each method has one cutoff for them and the slab. Atoms count as bonded within 1.22 times the sum of their covalent radii plus 0.1 Å, and hollows of different stacking aren't told apart. Wavenumbers are with the slab held still, so by the reduced mass the stretch of a bond to one of its atoms is too low, by up to about half where that atom is much the lighter.", "search": "The learned potential PET-MAD relaxed 112 starts, which were made by docking it at random sites. It then tried 96 changes to the lowest. Another learned potential relaxed 144 more starts. DFT relaxed 5 of the proposed structures.", "known_errors": ["Against 9 binding energies of H, O and small molecules on Ru, Rh and Ir, derived from measurements, the mean absolute error was 0.33 eV (29% of the mean size) in rev-vdW-DF2, 0.49 (43%) in r²SCAN+rVV10, 0.33 (29%) in optB88-vdW and 0.29 (25%) in RPBE. In rev-vdW-DF2, all of them were too strong. RPBE's error is mostly that of NH₃ and two alkanes, which it binds too weakly or not at all. In rev-vdW-DF2, 7 differences between them of over 0.2 eV (0.61 on average) were 25% off, and 100% had the right sign. So rev-vdW-DF2 missed our pass mark (0.2 eV and 25%, with differences under 50% off and 85% right in sign). Trends between faces are barely tested. No measured case had a halogen, a precursor or a large ligand, or was on Mo or a compound.", "In all 26 whole reactions that were checked against tabulated enthalpies (of metal halides, carbonyls and RuO₄), all four methods put the way from the gaseous precursor to the film too far uphill, by a mean 1.6 to 1.9 eV a molecule (47% to 57% of the mean size). Their spread doesn't show this error, and how it's shared among the steps is unknown.", "A random 75 early fragments were searched again, about three times as hard and from another seed. In rev-vdW-DF2 that found a state over 0.1 eV lower (3% of a mean formation energy) in 6 of them, by at most 0.8 eV. The larger ones among them had had about 50 to 65 starts on PET-MAD, where later ones have 112."], "first_starts_that_became_something_else_on_PET-MAD": {"Al(N(CH3)2)* + Cl*": 33}, "formation_energy_eV": {"reaction": "Al(solid) + 2 CH4(g) + NH3(g) + HCl(g) → Al(N(CH3)2)Cl* + 3 H2(g)", "rev-vdW-DF2": -1.59, "r²SCAN+rVV10": -1.46, "optB88-vdW": -1.84, "RPBE": -0.16, "range": "1.68 eV, 133% of their mean size (0.38 eV without RPBE)", "signs": "agree"}, "in_rev-vdW-DF2": {"bonded": "Al to 2 Al and 2 Co; N to 1 Al", "bonds_to_the_slab_Å": {"Al1–Co(s)": [2.45, 2.46], "Al1–Al(s)": [2.66, 2.81], "N6–Al(s)": [2.07]}, "own_bonds_Å": {"Al1–N6": 1.93, "C2–N6": 1.48, "N6–C7": 1.48, "Al1–Cl11": 2.14}, "bader_charge_e": 0.19, "bader_charges_e": {"Al1": 1.88, "C2": 0.3, "N6": -1.49, "C7": 0.3, "Cl11": -0.82}, "work_function_eV": {"clean": 5.0, "with_it": 4.91}, "d_band_centre_of_the_bonded_atoms_when_clean_eV": -0.72, "largest_move_of_a_slab_atom_Å": 0.33, "poses_and_their_eV_above_it_on_the_structures_mesh": [["Al to 2 Al and 2 Co; N to 1 Al", 0.0], ["Al to 2 Al and 2 Co; N to 1 Co", 0.11], ["Al to 2 Al and 1 Co; Cl to 1 Co", 0.33]], "structure_Å": "Al1 0.00 0.00 1.85; C2 1.24 -2.32 3.08; H3 0.38 -2.84 2.63; H4 2.11 -3.00 3.04; H5 0.99 -2.10 4.13; N6 1.53 -1.07 2.35; C7 2.60 -0.35 3.07; H8 3.55 -0.92 3.03; H9 2.32 -0.20 4.13; H10 2.78 0.64 2.62; Cl11 -1.01 0.71 3.60; Al(s) -1.67 1.20 -0.07; Al(s) 1.77 -1.24 0.30; Co(s) 0.80 1.12 -0.18; Co(s) -0.78 -1.12 -0.18"}, "run_times": ["a search for a fragment's poses with the learned potential PET-MAD (75 atoms): 574 s on 16 vCPUs (AMD EPYC).", "relaxations with a learned potential, and not DFT (75 atoms): 37 s on one shared H100.", "rev-vdW-DF2 relaxation of a slab, 6 runs (64 to 75 atoms): 17 to 302 s each on 16 vCPUs (AMD EPYC, Intel Xeon).", "rev-vdW-DF2 single point on a slab, with a search for lower electronic states, 3 runs (64 to 75 atoms): 11 to 530 s each on 16 vCPUs (AMD EPYC, Intel Xeon).", "r²SCAN+rVV10 single point on a slab, with a search for lower electronic states, 2 runs (64 to 75 atoms): 66 to 90 s each on 16 vCPUs (AMD EPYC).", "optB88-vdW single point on a slab, with a search for lower electronic states, 2 runs (64 to 75 atoms): 23 to 30 s each on 16 vCPUs (AMD EPYC).", "RPBE single point on a slab, with a search for lower electronic states, 2 runs (64 to 75 atoms): 18 to 91 s each on 16 vCPUs (AMD EPYC, Intel Xeon).", "rev-vdW-DF2 force constants of an adsorbate by finite differences in the DFT code, 2 runs (75 atoms): 486 to 763 s each on 16 vCPUs (Intel Xeon)."]}